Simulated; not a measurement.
{"formula": "Ti2Ru5AlB2", "space_group": "P4/mbm", "property": "plasma frequency and Fermi velocity", "method": {"name": "r²SCAN", "program": "The DFT code and BoltzTraP2 26.3.1", "known_error": "In our tests on 28 metals, its plasma frequencies missed the measured ones by 13% in the median and were mostly too high, most of all in the magnets Fe and FeSn, at 1.7 and 2.6 times the measured."}, "notes": ["BoltzTraP2 interpolated the bands from 230 irreducible k-points. The sums over the Fermi surface are at 300 K, without spin–orbit coupling. The plasma frequency is Drude's, unscreened. All electrons are taken to have one mean free path λ, which isn't calculated. Correlations that make electrons heavier are left out."], "structure": {"cell": {"a": 9.138, "c": 2.977}, "sites": [["Ti", "4g", 0.1748, 0.6748, 0], ["Ru", "2c", 0, 0.5, 0.5], ["Ru", "8j", 0.0725, 0.213, 0.5], ["Al", "2a", 0, 0, 0], ["B", "4g", 0.3741, 0.8741, 0]], "relaxed_in": "r²SCAN", "starting_structure": "a calculated one from the Alexandria database"}, "values": {"plasma_frequency_eV": 3.63, "rms_fermi_velocity_1e5_m_per_s": 3.44, "resistivity_times_mean_free_path_1e-16_ohm_m2": 14.9, "lowest_plasma_frequency_eV": 2.48, "highest_plasma_frequency_eV": 5.22, "resistivity_times_mean_free_path_along_best_axis_1e-16_ohm_m2": 8.48, "resistivity_times_mean_free_path_along_worst_axis_1e-16_ohm_m2": 24.0}, "ground_state": {"method": "r²SCAN", "program": "dft", "energy_above_hull_meV_per_atom": 0, "magnetic_order": "none"}, "notes_on_the_results": {"notes": ["The plasma frequency is 2.48 eV in the ab plane and 5.22 along c, with a root mean square of 3.63. On their own k-mesh, these sums have 0.53 states per eV and atom at the Fermi level.", "The resistivity times λ is 24.0 × 10⁻¹⁶ Ω m² in the ab plane and 8.48 along c, with a harmonic mean of 14.9."]}, "run_times": {"this_property": ["r²SCAN single point with band energies, 5 runs (20 atoms, 162 k-points): from 12 s (bands at 45 k-points) to 42 s (bands at 320 k-points) on 16 vCPUs (AMD EPYC), summing to 2.2 min.", "BoltzTraP2, band interpolation and Boltzmann transport, 3 runs (20 atoms, 14 bands): from 4 s (45 irreducible k-points) to 5 s (102 irreducible k-points) on 4 vCPUs (AMD EPYC), summing to 13 s.", "Together these used 36 vCPU-minutes."]}}